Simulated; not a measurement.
{"formula": "BaPbP2O7", "space_group": "Pnma", "property": "band gap", "method": {"name": "HSE06, without phonons or spin–orbit coupling, but for the values that name the coupling", "program": "dft", "known_error": "In our tests on 56 compounds of Tl, Pb or Bi, HSE06 without spin–orbit coupling missed the measured gap by 0.5 eV on average, and was usually too wide."}, "notes": ["HSE06's band edges were sought on its k-mesh, at points where the ground state's bands lie at or near their edges, and where its own levels pointed to a narrower gap. So a place that symmetry doesn't fix is usually taken from those bands, and is only rough.", "The change that spin–orbit coupling makes to the gap is from HSE06 made self-consistent with it.", "HSE06's band edges weren't searched for again with the coupling, so its gap with that may really be narrower.", "In our tests on 16 gaps under 4 eV, HSE06 with the coupling was 0.2 eV narrower than measured on average, and it can be 1 eV narrower in an ionic crystal.", "Coordinates of k are in the reciprocal axes of the conventional cell."], "caution": "The crystal's structure or ground state is in some doubt; see the notes after the results.", "structure": {"cell": {"a": 9.132, "b": 5.63, "c": 13.458}, "sites": [["Ba", "4c", 0.1582, 0.25, 0.2397], ["Pb", "4c", 0.1367, 0.25, 0.9116], ["P", "4c", 0.0429, 0.25, 0.6799], ["P", "4c", 0.2827, 0.25, 0.5342], ["O", "4c", 0.1142, 0.25, 0.5704], ["O", "4c", 0.2768, 0.25, 0.4217], ["O", "4c", 0.3785, 0.25, 0.8366], ["O", "8d", 0.0931, 0.0277, 0.735], ["O", "8d", 0.1434, 0.5261, 0.0742]], "relaxed_in": "r²SCAN", "starting_structure": "a calculated one from the Materials Project"}, "values": {"band_gap_eV": 6.02, "gap_type": "indirect", "valence_top_at": "zone-boundary point k = (0, 0.5, 0)", "conduction_bottom_at": "zone-boundary point k = (0.5, 0, 0.5)", "least_direct_gap_eV": 6.23, "least_direct_gap_at": "near k = (0.39, 0, 0.3)", "band_gap_with_spin_orbit_eV": 5.49, "least_direct_gap_with_spin_orbit_eV": 5.58}, "ground_state": {"method": "r²SCAN", "program": "dft", "energy_above_hull_meV_per_atom": 0, "band_gap_eV": 5.08, "band_gap_with_spin_orbit_eV": 4.56, "magnetic_order": "none"}, "notes_on_the_results": {"notes": ["The remaining notes are on the crystal's structure and ground state.", "The ground state's band edges weren't searched for again with spin–orbit coupling, so its gap with that may be too wide."]}, "run_times": {"this_property": ["HSE06 single point with band energies (44 atoms, 8 k-points, bands at 5 k-points): 22 s on 32 vCPUs (AMD EPYC).", "HSE06 single point with band energies (44 atoms, 6 k-points, bands at 2 k-points): 22 s on 16 vCPUs (AMD EPYC).", "HSE06+SOC single point with band energies (44 atoms, 6 k-points, bands at 2 k-points): 2.1 min on 32 vCPUs (AMD EPYC).", "Together these used 84 vCPU-minutes."]}}